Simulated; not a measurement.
{"formula": "ThAu2Ge2", "space_group": "I4/mmm", "property": "surface energy and work function", "of": {"face": "(0 0 1)", "termination": "half a plane of Au, with Ge at 1.37 Å beneath it as cut"}, "method": {"name": "r²SCAN on a slab", "program": "dft", "known_error": "In our r²SCAN tests, work functions were 0.2 eV too low on average and up to 0.7 (37 faces of 16 crystals), and five elements' mean surface energies within 21% of measurement; compounds' are untested."}, "notes": ["The surface stress is rough: in our test on one face of a metal, it went from 0.8 to 1.9 N/m with the mesh and the thickness.", "The cut leaves half of one plane on each side, and a face that ends in a whole plane can have very different values.", "The cut breaks 20.2 Au–Ge (2.62 Å), 20.2 Th–Au (3.40 Å) and 10.1 Au–Au (3.15 Å) bonds per nm², for the two new faces together.", "The slab is bare and stoichiometric. A learned potential (PET-OMat) chose its cut and starting positions, from which r²SCAN relaxed it. A reconstruction may have been missed, and no other thickness was tried.", "The values leave out spin–orbit coupling."], "values": {"surface_energy_J_per_m2": 0.58, "work_function_eV": 4.1, "tensile_surface_stress_averaged_over_directions_N_per_m": 1.0, "outer_atoms_move_out_from_slab_middle_A": {"Au": -0.72}}, "structure": {"cell": {"a": 4.454, "c": 10.298}, "sites": [["Th", "2a", 0, 0, 0], ["Au", "4d", 0, 0.5, 0.25], ["Ge", "4e", 0, 0, 0.3831]], "relaxed_in": "r²SCAN", "starting_structure": "a calculated one from the Materials Project", "slab": {"atoms": 30, "thickness_A": 15.4, "surface_cell": {"a": 6.3, "b": 6.3, "gamma": 90.0}}}, "ground_state": {"method": "r²SCAN", "program": "dft", "energy_above_hull_meV_per_atom": 72, "magnetic_order": "none"}, "run_times": {"this_property": ["The learned potential PET-OMat, first guess at the structure, which DFT may not use (5 atoms): 7 s on 4 vCPUs (AMD EPYC).", "The learned potential PET-OMat, screening and relaxations of candidate slabs, 3 runs (at most 112 atoms): from 35 s (1 face) to 4.8 min (12 faces) on 16 vCPUs (AMD EPYC), summing to 6.2 min.", "r²SCAN relaxation in a fixed cell, 3 runs (cell with vacuum): from 79 s (30 atoms, 36 k-points, 7 steps) to 3.0 min (30 atoms, 45 k-points, 8 steps) on 16 vCPUs (Intel Xeon), summing to 6.7 min.", "r²SCAN single point, 4 runs: from 24 s (10 atoms, 1,053 k-points) to 2.2 min (30 atoms, 91 k-points, cell with vacuum) on 16 vCPUs (Intel Xeon), summing to 5.2 min.", "r²SCAN single point, 2 runs (5 atoms): 1.8 min (2,704 k-points) and 2.6 min (2,184 k-points) on 4 vCPUs (Intel Xeon).", "Together these used 5.1 vCPU-hours.", "These runs were for 3 cuts of its faces together."]}}